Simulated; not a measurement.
{"formula": "ThOS", "space_group": "P4/nmm", "property": "relaxed structure and ground state", "method": {"name": "HSEsol", "program": "dft", "in_general": "The crystal is relaxed with density functional theory in a plane-wave PAW code, using HSEsol, a hybrid of PBEsol with a quarter of exact exchange at short range, with spin. DFT starts from a learned potential's guess (PET-MAD or PET-OMat) where that lies near the starting structure, and from the starting structure too where the guess goes far. A few collinear magnetic orders are tried wherever a moment survives, and the relaxation keeps the starting symmetry unless such an order lowers it. All this is at 0 K, for perfectly ordered crystals, without zero-point energy, spin–orbit coupling, a Hubbard U or long-range dispersion forces. Here r²SCAN relaxes each crystal first and searches its magnetic orders. HSEsol then relaxes it again on a coarser k-mesh, and its energy is corrected to the usual mesh by the change that r²SCAN shows between the two. In HSE06, where we tested it, that leaves an error of about 2 meV per atom in an insulator, and up to 20 in a metal. Where both functionals give a crystal no moments and a gap of over 0.15 eV, and r²SCAN shows that the coarser mesh displaces its structure, that is corrected in the same way.", "caveats": ["HSEsol keeps HSE06's screening length, which HSE06's authors chose partly by its agreement with 13 solids' measured band gaps, and this crystal may have been among them."]}, "notes": ["Thorium has no stable isotope, so this crystal is radioactive."], "values": {"volume_Å3_per_atom": 17.25, "density_g_per_cm3": 8.99, "formation_energy_eV_per_atom": -3.318, "band_gap_eV": 1.83, "least_direct_gap_eV": 1.83, "magnetic_order": "none"}, "structure": {"origin_choice": 2, "cell": {"a": 3.931, "c": 6.695}, "sites": [["Th", "2c", 0.25, 0.25, 0.1998], ["O", "2a", 0.75, 0.25, 0], ["S", "2c", 0.25, 0.25, 0.6384]], "relaxed_in": "HSEsol", "starting_structure": "a measured one from the Crystallography Open Database", "before_relaxation": {"space_group": "P4/nmm", "origin_choice": 2, "cell": {"a": 3.958, "c": 6.747}, "sites": [["Th", "2c", 0.25, 0.25, 0.2008], ["O", "2a", 0.75, 0.25, 0], ["S", "2c", 0.25, 0.25, 0.6383]]}}, "measured": ["Measured at 100 K: a = 3.958 Å and c = 6.747 Å (Koscielski et al., Inorganic Chemistry, 2012; COD 4329799). The relaxed volume is 2.1% smaller. In the measured cell, the relaxed fractional coordinates put every atom within 0.01 Å of its measured place."], "notes_on_the_results": {"notes": ["Relaxed ThOS: space group P4/nmm, 6 atoms in the primitive cell, 17.25 Å³ per atom, 8.99 g/cm³", "Neighbours: Th has 4 O at 2.38 Å and 5 S (1 at 2.94 and 4 at 2.98 Å) [1 more S at 3.76 Å]. O has 4 Th at 2.38 Å. S has 5 Th (1 at 2.94 and 4 at 2.98 Å). The shortest Th–Th distance is 3.86 Å.", "Formation energy: −3.318 eV per atom, from fcc Th (space group Fm-3m), O₂ molecules and orthorhombic S₈ (space group Fddd).", "Magnetism: no moments.", "r²SCAN had relaxed the crystal to 17.85 Å³ per atom.", "Band gap (HSEsol): 1.83 eV, direct, at Γ. On this structure r²SCAN's gap is 1.43 eV, and direct."]}, "run_times": {"this_calculation": ["r²SCAN single point, 4 runs (6 atoms): from 5 s (75 k-points) to 15 s (384 k-points) on 4 vCPUs, summing to 33 s.", "r²SCAN relaxation (6 atoms, 96 k-points, 7 steps): 8 s on 4 vCPUs (Intel Xeon).", "HSEsol relaxation (6 atoms, 75 k-points, 5 steps): 2.3 min on 16 vCPUs (AMD EPYC).", "r²SCAN single point with band energies, 2 runs (6 atoms, 96 k-points): 4 s (bands at 78 k-points) and 4 s (bands at 3 k-points) on 4 vCPUs (AMD EPYC).", "HSEsol single point (6 atoms, 144 k-points): 23 s on 16 vCPUs (Intel Xeon).", "Together these used 46 vCPU-minutes."]}}